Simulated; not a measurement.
{"material": "amorphous Si₈₁La₁₄Al₅ oxynitride with 56% N", "nominal_atomic_percent": {"Al": 2.01, "La": 5.63, "N": 33.49, "O": 26.32, "Si": 32.55}, "how_its_cells_were_made": "The learned potential PET-MAD-S 1.6 cooled 6 melts of about 100 atoms (starting temperature 3900 to 4100 K) at 85 to 91 K/ps, with its pressure corrected to DFT's, to 45% of their starting temperature, and then to 300 K in a few ps. VASP, in r²SCAN+rVV10 without spin, then relaxed each glass's atoms and volume at 0 K. Springs kept the hot anions from pairing. So fast a quench leaves more disorder than a real glass has, and the composition may really crystallise or unmix.", "cell": "Number 6 of 6. One cell's values scatter about the glass's.", "atoms_in_the_cell": {"Al": 2, "La": 5, "N": 33, "O": 25, "Si": 32}, "structure": {"method": "A learned potential's quench, last relaxed in r²SCAN+rVV10 by our DFT code.", "cubic_cell_side_angstrom": 10.718, "positions_angstrom": {"Al": [[1.23, 0.46, 6.33], [0.58, 7.2, 3.62]], "La": [[1.63, 3.85, 4.9], [5.57, 3.66, 3.45], [8.36, 4.2, 8.22], [4.97, 6.2, 6.53], [9.79, 1.94, 0.69]], "N": [[8.31, 6.05, 1.31], [9.68, 7.67, 2.74], [1.25, 8.7, 1.72], [8.11, 3.58, 10.52], [8.5, 3.37, 2.42], [5.23, 7.86, 10.0], [7.23, 9.14, 9.95], [0.77, 7.74, 6.82], [5.93, 1.33, 5.73], [5.53, 10.03, 7.78], [9.83, 2.4, 8.12], [9.57, 8.5, 0.41], [8.98, 6.2, 6.57], [6.78, 7.57, 7.52], [3.13, 7.19, 5.42], [2.68, 9.91, 6.34], [6.72, 4.29, 6.11], [0.14, 2.4, 3.46], [0.37, 10.56, 7.86], [10.53, 0.16, 5.15], [9.29, 0.21, 9.81], [5.91, 1.26, 2.88], [7.44, 6.07, 4.07], [8.32, 0.2, 7.09], [6.1, 4.22, 1.31], [3.85, 5.61, 8.65], [9.97, 0.01, 2.28], [9.27, 3.95, 5.16], [2.13, 6.42, 2.78], [1.86, 0.41, 3.11], [9.34, 8.36, 8.4], [0.57, 4.73, 7.19], [6.64, 8.14, 2.1]], "O": [[5.72, 9.58, 4.32], [3.74, 1.2, 1.29], [4.86, 7.0, 3.5], [5.39, 10.02, 0.97], [2.84, 7.05, 0.03], [5.85, 3.98, 9.3], [1.41, 8.73, 4.27], [1.43, 0.97, 10.27], [6.03, 1.68, 0.12], [3.22, 2.73, 3.46], [3.75, 9.11, 2.76], [1.13, 3.35, 9.42], [3.58, 2.9, 9.74], [0.41, 6.27, 0.72], [3.11, 10.66, 8.82], [3.64, 8.13, 8.1], [4.47, 3.43, 7.2], [6.66, 2.07, 7.92], [1.5, 2.2, 6.8], [1.19, 8.91, 9.43], [8.76, 8.72, 5.72], [0.42, 6.04, 4.88], [7.94, 0.17, 4.4], [1.8, 2.72, 1.21], [3.82, 4.95, 4.51]], "Si": [[6.18, 8.68, 0.49], [0.22, 8.74, 8.07], [5.27, 8.54, 3.15], [6.32, 0.42, 4.25], [7.82, 4.42, 1.3], [6.4, 3.25, 10.66], [6.62, 0.55, 7.19], [3.39, 6.43, 3.94], [6.19, 8.61, 8.7], [2.64, 1.76, 2.34], [1.79, 7.09, 1.23], [4.3, 4.03, 8.78], [8.87, 9.3, 9.82], [7.85, 7.0, 2.75], [5.34, 0.86, 1.36], [2.21, 9.49, 2.92], [2.14, 2.49, 10.34], [9.43, 3.21, 3.73], [9.53, 0.76, 8.24], [5.94, 2.86, 6.62], [0.59, 3.19, 7.84], [10.25, 9.18, 1.81], [0.02, 6.13, 6.47], [3.83, 7.08, 9.46], [2.09, 8.38, 5.83], [3.8, 9.75, 7.65], [8.38, 7.77, 7.03], [8.94, 10.35, 5.55], [8.11, 5.17, 5.31], [0.16, 0.7, 3.54], [1.55, 10.49, 9.2], [9.69, 6.94, 1.06]]}}, "density": {"method": "The volume that VASP's r²SCAN+rVV10 gave after the learned potential's quench.", "known_error": "It was 4% from the measured density (root mean square) in 45 oxide glasses and dense films.", "g_per_cm3": 3.38}, "thermal_conductivity": {"method": "Calculated by the harmonic theory of Allen and Feldman, in r²SCAN+rVV10 without spin, by our plane-wave PAW DFT code. That relaxed the cell's atoms again at its volume, to 0.003 eV/Å, and found its force constants by perturbation theory, at 500 eV and Γ. They were interpolated to 4×4×4 wavevectors, with the long-ranged forces of the Born charges. A mode's diffusivity sums its couplings to the others by the heat flux, and we gave that sum's delta function a Gaussian's standard deviation of 1.6 meV, which is four spacings of the lower half of the modes. The modes have Bose–Einstein statistics, and the structure is frozen at every temperature. Anharmonicity, the long free paths of sound waves, any electrons' heat and a film's interfaces are left out.", "known_error": "It usually reads low, and it failed its check on films. For about 55 bulk oxide glasses at room temperature, it gave a median 0.8 of the measured value, and 0.65 to 1.1 for eight in ten. About a quarter of those were measured as diffusivities, which we multiplied by our own heat capacities. For 19 oxide and nitride films the median was 0.8 too, but that range was 0.5 to 1.6, and it predicted the changes between one laboratory's films no better than assuming none. In–Zn and In–Ga–Zn oxides read 0.45 to 0.75, and no oxide of Hf or Zr could be checked. Other temperatures are nearly unchecked, and the cold values can be much lower still, as Si₃N₄'s was at 100 K.", "at_300_k_w_per_m_k": 1.01, "along_x_y_and_z_at_300_k_w_per_m_k": [1.04, 1.02, 0.963], "by_temperature_w_per_m_k": {"100 K": 0.404, "150 K": 0.625, "200 K": 0.792, "250 K": 0.915, "300 K": 1.01, "400 K": 1.13, "500 K": 1.21, "600 K": 1.25}}, "dielectric_response": {"method": "Perturbation theory in r²SCAN+rVV10 by our DFT code, on a shifted 2×2×2 mesh, with the ions' part from the harmonic modes at Γ. One soft mode can dominate that part in a cell.", "known_error": "These weren't themselves checked against measurements. In 356 oxide cells both constants were a median 2% above those of a method in VASP, whose static constant erred by about 25% against measured oxides. That one was 1.6 to 1.8 times too high for five of nine films with much La or Zr, and only 0.4 to 0.6 of the four highest measured constants, those of Nb₂O₅, SrTa₂O₆, LaLuO₃ and a bismuth borate.", "electronic_dielectric_constant": 3.54, "static_dielectric_constant": 8.88, "mean_born_charges_e": {"Al": 2.71, "La": 3.95, "N": -2.38, "O": -1.97, "Si": 3.2}}, "run_times": ["r²SCAN+rVV10 relaxation, perturbation theory with a field and Allen–Feldman sums in our DFT code (97 atoms): 407 s on 16 vCPUs (AMD EPYC)."]}